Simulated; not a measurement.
{"formula": "YSc3Te2", "space_group": "C2/m", "property": "electric field gradients and quadrupole couplings", "method": {"name": "r²SCAN+rVV10", "program": "dft", "known_error": "In our tests on 74 crystals, none a known magnet or with a U, 83 quadrupole couplings lay typically 10% from the measured ones, but small ones can be far off, and in four salts with nearly degenerate d orbitals Fe's Mössbauer splittings were mostly 1.6 to 3 times too large."}, "notes": ["The gradients are for atoms at rest. Vzz is the tensor's principal value of largest size. A coupling is the size of eQVzz/h, for the isotope's tabulated quadrupole moment Q (Stone, IAEA, INDC(NDS)-0833, 2021). A site's number counts its element's sites in the structure's order.", "Spin–orbit coupling is left out, which can move the gradients at and beside Te. In our tests it moved some heavy elements' by next to nothing, and Bi's in Bi₂Se₃ by over half.", "The gradients are those of the magnetic state, whose order, uneven filling of the orbitals or slight distortion can give a site a gradient or an asymmetry that the structure's symmetry forbids. Where it makes a site's atoms differ, the largest is given. An NQR line leaves out the hyperfine field of that order, which would split it.", "The remaining notes are on the crystal's structure and ground state.", "r²SCAN+rVV10 can give a metal moments that are too large, or that the real one lacks, and can choose the wrong order."], "caution": "Some of these results are doubtful; see the notes after them.", "structure": {"cell": {"a": 15.13, "b": 4.022, "c": 11.488, "beta": 117.87}, "sites": [["Y", "4i", 0.1344, 0, 0.0632], ["Sc", "4i", 0.0415, 0, 0.3594], ["Sc", "4i", 0.2826, 0, 0.6114], ["Sc", "4i", 0.383, 0, 0.4025], ["Te", "4i", 0.1926, 0, 0.8141], ["Te", "4i", 0.4814, 0, 0.844]], "relaxed_in": "r²SCAN+rVV10", "starting_structure": "a calculated one from the Alexandria database"}, "values": {"sites": {"Y": {"Vzz_1e21_V_per_m2": 4.32, "asymmetry": 0.91}, "Sc1": {"Vzz_1e21_V_per_m2": -0.39, "asymmetry": 0.3, "Vzz_axis": "along c", "isotope": "45Sc", "quadrupole_coupling_size_MHz": 2.08, "highest_NQR_line_MHz": 0.441}, "Sc2": {"Vzz_1e21_V_per_m2": 1.74, "asymmetry": 0.26, "Vzz_axis": "at 70° to its shortest bond (to Te)", "isotope": "45Sc", "quadrupole_coupling_size_MHz": 9.27, "highest_NQR_line_MHz": 1.97}, "Sc3": {"Vzz_1e21_V_per_m2": 0.73, "asymmetry": 0.62, "Vzz_axis": "along b", "isotope": "45Sc", "quadrupole_coupling_size_MHz": 3.91, "highest_NQR_line_MHz": 0.804}, "Te1": {"Vzz_1e21_V_per_m2": -9.04, "asymmetry": 0.55}, "Te2": {"Vzz_1e21_V_per_m2": -1.98, "asymmetry": 0.97}}}, "ground_state": {"method": "r²SCAN+rVV10", "program": "dft", "energy_above_hull_meV_per_atom": 62, "magnetic_order": "ferromagnetic", "kind_of_order_is_decided_in_this_method": false}, "notes_on_the_results": {"notes": ["At Y, Te1 and Te2, a coarser mesh of k-points may change the gradient by up to a quarter, or by 0.04 × 10²¹ V/m² where it is small.", "Where the asymmetry is near 1, Vzz's sign and axis say little.", "The remaining notes are on the crystal's structure and ground state.", "The magnetic order is undecided, since the lowest states are too close to rank with confidence."]}, "run_times": {"this_property": ["r²SCAN+rVV10 single point with electric field gradients, 2 runs (12 atoms, spin-polarised): 63 s (288 k-points) and 3.5 min (735 k-points) on 16 vCPUs (Intel Xeon)."]}}